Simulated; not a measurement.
{"property": "capture of carriers at a defect's level", "host": "α-quartz SiO₂", "formula": "SiO2", "space_group": "P3_221", "defect": "Ga on a site of Si next to an interstitial Cu", "symbol": "Ga_Si–Cu_i", "level": "(0/-1)", "series": ["Capture at the levels of Ga_Si–Cu_i in α-quartz SiO₂", "Capture at the (0/-1) level of Ga_Si in α-quartz SiO₂, alone and with a neighbouring defect", "Capture at the (0/-1) level of Cu_i in α-quartz SiO₂, alone and with a neighbouring defect"], "method": "Every value is calculated by DFT, and not measured, in our plane-wave PAW DFT code. Each is under its method's name: the screened hybrid HSE06; DD-r²SCAN, which is r²SCAN with a share of 1/ε∞ = 0.417 of unscreened exact exchange; the middle-range hybrid HISS; or plain r²SCAN, whose gap is too narrow. The cell has 144 sites, on r²SCAN's lattice, with one mean-value k-point and smooth cutoffs centred on 510 eV (HSE06 and HISS) and 540 eV (DD-r²SCAN and r²SCAN). Each charge's start came from a search of many sites, shapes and spins in r²SCAN and HSE06, on an earlier build. HSE06 relaxed those starts. To find two states that a downhill path joins, one charge's structure is then given the other charge and relaxed. Each method relaxed both states at those spins, and followed each along the line through the minima, with closed shells kept unpolarised. Lower electronic states were searched for at both minima's structures, and not at the other points. The points take a looser SCF tolerance than the default, which moved a test's energy by under 0.2 meV. Where the carrier leaves its orbital on the defect, the difference of the two curves is extended as a straight line. Levels have Kumagai and Oba's correction (Phys. Rev. B 89, 195205), and count from that method's own band edges. The ions beyond the cell are added, as a second vibration that a point charge displaces, to the relaxation energies, Huang–Rhys factors, light, barriers and cross-sections. Cross-sections follow Alkauskas, Yan and Van de Walle (Phys. Rev. B 90, 075202), on each method's anharmonic curves. All take HSE06's electron–phonon coupling with the bands within 26 meV of the edge, uncorrected for the cell's charge, and a point charge's Sommerfeld factor at HSE06's harmonic mean mass. That analysis is by our own code. There is no spin–orbit coupling, dispersion term, vibrational entropy or narrowing of the gap by vibrations.", "lab_check": {"result": "This kind missed most of the marks that were set before it was compared with measurements. Only its levels passed. The figures are HSE06's, mostly for Si, Ge and GaN, and no gate oxide or silicon nitride was checked.", "levels": "Passed in HSE06 and DD-r²SCAN, and missed in the other two. 55 of 57 were found, and missed by 0.13 eV on average (10% of the gap), and by up to 0.67. DD-r²SCAN's missed by 0.13, HISS's by 0.18 and r²SCAN's by 0.28. Differences within a host missed by 0.14 eV, which is 90% of their mean size, though those over 0.2 eV had the right sign in 93% of pairs. The only three in oxides (Ga₂O₃ and ZnO) were all about 0.4 eV too shallow (34 to 71% of their depth). HSE06's gaps of GaN and AlN are 8% too narrow, and the other hybrids' 5 to 16% too wide. Oxides' gaps may be further off.", "relaxation_energies": "Missed. 20 were too large by 0.17 eV on average (53% of the measured mean), as an offset and not a factor, and the other hybrids' were larger still. In GaN about 0.07 eV of that comes from how the measured ones are defined. Changes within a host were good to 28%, and those over 0.1 eV had the right sign in 96% of pairs. Ten phonon energies were 37% too low, largely as they leave out the ions beyond the cell.", "light": "Missed. All 16 energies were too low, by 0.45 eV on average (17%; DD-r²SCAN's missed by 12% and HISS's by 11%) and by up to 1.3 in ZnO, though changes over 0.2 eV within a host all had the right sign. Ten widths in GaN were within 11% on average, but their order was unreliable.", "cross_sections": "Missed badly. 30 of 44 got a value. The 16 that release under three times their relaxation energy were off by a median factor of 10, and by up to 10⁵. The other 14 were off by a median factor of about 6,000, and by up to 10¹⁰ or more, nearly all too low, as were all 7 at attractive centres.", "barriers": "Missed. The cross-sections' own had a value for only 11, which missed by 0.02 eV on average, or as much as their size. Of the 16 classical barriers on the curves, 8 were under 0.1 eV, and the rest were 0.12 to 2.3 eV. So a high barrier or a small cross-section here doesn't show that the real capture is slow."}, "known_error": "A random sample, of 69 levels of 25 defects, was repeated in HSE06 in a cell about twice as large, at one k-point. In gaps over 2 eV the levels moved by 0.3% of the gap on average, the relaxation energies by 1.5% of their mean and the barriers by 5% of theirs. In narrower gaps those were 1.3%, 7% and 27%, the last mostly in a few cases. Cross-sections typically moved under twofold, but at worst by over 10⁵ (in Ge). By the later, fuller set of those repeats, about one in nine distances between the minima, and one in seven Huang–Rhys factors, moved by 10% or more. Searching 26 crossings in all coordinates changed their barriers by about 20% of their mean, and lowered 5 by over 0.1 eV. In a small cell, VASP's HSE06 repeated 172 sums of the two relaxation energies to 0.3% of their mean in the wider gaps, and to 0.5% in the narrower. In one more it ended in another electronic state, and was 55% higher. A barrier that rests on an extended curve is rough. Searching 61 defects again, with three times the random moves, found a lower state at 7 of their 183 stable charges (4%).", "definitions": "Q is the mass-weighted distance along the straight line from the higher charge's minimum (x = 0) to the lower's (x = 1). A charge's relaxation energy is its energy at the other's structure above its own minimum. Its phonon energy is from the cell's curvature along Q about that minimum, and its Huang–Rhys factor counts the phonons in its relaxation. A barrier on the curves is the least classical energy at which the two states meet, with the carrier at its band's edge. Tunnelling or a crossing off the line can make a real activation energy far lower, and a repulsive centre's field adds to it. Marcus's is (released − λ)²/4λ, for the mean relaxation energy λ, where the two are within twofold. A capture is inverted if it releases more than the final charge's relaxation energy. Light's energies are vertical ones, between the level and that band's edge. They're given where they lie in the gap and both charges keep the carrier on the defect, and don't show that it glows. A width is at half height, for a Gaussian. It takes one vibration along the line for all those in the cell, and so is narrower than they would give wherever soft and stiff ones both take part. A cross-section is for direct capture by many phonons alone, into one final structure, and is the coefficient over √(3kT/m), with the density-of-states mass. It leaves out capture through excited or hydrogen-like states, other vibrations, Auger capture and light, so a real one can be far larger. The carrier is taken to be in its band, though many oxides trap holes by themselves. A host's atom between the sites, with an empty site beside it, has sometimes just swung aside by about 1 Å, with its bonds whole. A small v is a vacancy.", "notes_with_values_in_HSE06_unless_they_name_another_method": ["Some of these results are doubtful; see the notes after them."], "band_gap_eV": {"HSE06": 7.82, "DD-r²SCAN": 10.58, "HISS": 8.97, "r²SCAN": 6.61}, "level_above_valence_band_eV": {"HSE06": 7.52, "DD-r²SCAN": 9.51, "HISS": 8.5, "r²SCAN": 6.45}, "distance_between_the_minima_u½Å": {"HSE06": 7.76, "DD-r²SCAN": 7.7, "HISS": 7.1, "r²SCAN": 7.36}, "longest_move_of_an_atom_Å": {"HSE06": 0.83, "DD-r²SCAN": 0.84, "HISS": 0.75, "r²SCAN": 0.74}, "part_of_each_relaxation_energy_from_ions_beyond_the_cell_eV": 0.33, "states": [{"charge": 0, "net_spin_μB": 0, "structure_in_HSE06": "One Ga lies 0.34 Å from a 4-fold site of Si, with 4 O at 1.76 to 1.86 Å. One Cu lies between the sites, with 4 O at 1.99 to 2.39 Å. Those two atoms are 2.75 Å apart.", "relaxation_energy_eV": {"HSE06": 2.81, "DD-r²SCAN": 2.92, "HISS": 2.94, "r²SCAN": 2.69}, "phonon_energy_meV": {"HSE06": 19, "DD-r²SCAN": 20, "HISS": 22, "r²SCAN": 20}, "Huang_Rhys_factor": {"HSE06": 130.0, "DD-r²SCAN": 130.0, "HISS": 120.0, "r²SCAN": 120.0}}, {"charge": -1, "net_spin_μB": 1, "structure_in_HSE06": "One Ga lies on a 4-fold site of Si, with 4 O at 1.77 to 1.86 Å. One Cu lies between the sites, with 3 O at 1.97 to 2.55 Å and 1 Si at 2.34 Å. Those two atoms are 2.81 Å apart.", "relaxation_is_a_rough_one_from_an_extended_curve_in": "HSE06, DD-r²SCAN, HISS and r²SCAN", "relaxation_energy_eV": {"HSE06": 1.66, "DD-r²SCAN": 1.87, "HISS": 1.96, "r²SCAN": 2.16}, "phonon_energy_meV": {"HSE06": 20, "DD-r²SCAN": 21, "HISS": 22, "r²SCAN": 22}, "Huang_Rhys_factor": {"HSE06": 68.0, "DD-r²SCAN": 75.0, "HISS": 75.0, "r²SCAN": 84.0}}], "electron_capture": {"reaction": "Ga_Si–Cu_i(0) + e⁻ → Ga_Si–Cu_i(-1)", "centre": "neutral", "energy_released_eV": {"HSE06": 0.3, "DD-r²SCAN": 1.07, "HISS": 0.47, "r²SCAN": 0.16}, "barrier_rests_on_an_extended_curve_in": "HSE06, DD-r²SCAN, HISS and r²SCAN", "Marcus's_barrier_eV": {"HSE06": 0.42, "DD-r²SCAN": 0.18, "HISS": 0.4, "r²SCAN": 0.53}, "absorbed_light_that_frees_the_carrier_eV": {"HSE06": 3.11, "DD-r²SCAN": 3.99, "HISS": 3.42, "r²SCAN": 2.85}, "direct_multiphonon_cross_section_at_300_K_cm²": {"HSE06": 3.3e-19, "HISS": 4.4e-19, "r²SCAN": 9.8e-22}, "its_range_among_the_hybrids_in_decades": 0.1, "in_HSE06": {"coupling_eV_per_u½Å": 0.1, "coupling_taken_at": "Ga_Si–Cu_i(-1)", "Sommerfeld_factor_at_300_K": 1.0, "coefficient_at_300_K_cm³_per_s": 5.5e-12, "cross_section_cm²": {"150 K": 4.2e-24, "450 K": 1.8e-17}, "its_activation_energy_near_300_K_eV": 0.31}}, "hole_capture": {"reaction": "Ga_Si–Cu_i(-1) + h⁺ → Ga_Si–Cu_i(0)", "centre": "attractive", "energy_released_eV": {"HSE06": 7.52, "DD-r²SCAN": 9.51, "HISS": 8.5, "r²SCAN": 6.45}, "barrier_rests_on_an_extended_curve_in": "r²SCAN", "barrier_on_the_curves_eV": {"HSE06": "over 2.5", "DD-r²SCAN": "over 2.5", "HISS": "over 2.5", "r²SCAN": "over 2.5"}, "Marcus's_barrier_eV": {"HSE06": "over 2.5", "DD-r²SCAN": "over 2.5", "HISS": "over 2.5", "r²SCAN": 1.67}, "emitted_light_eV": {"HSE06": 4.71, "DD-r²SCAN": 6.59, "HISS": 5.56, "r²SCAN": 3.76}, "its_width_at_0_K_eV": {"HSE06": 0.67, "DD-r²SCAN": 0.67, "HISS": 0.7, "r²SCAN": 0.66}, "doubts_on_the_cross_section": "The coupling along the line is very weak, as it is where symmetry forbids it, so other vibrations, or a band just past the edge, may carry the capture. An attractive centre often captures much faster through its hydrogen-like states.", "direct_multiphonon_cross_section_at_300_K_cm²": {"HSE06": "under 1e-24", "HISS": "under 1e-24", "r²SCAN": "under 1e-24"}, "in_HSE06": {"coupling_eV_per_u½Å": 0.0023, "coupling_taken_at": "Ga_Si–Cu_i(-1)", "Sommerfeld_factor_at_300_K": 63.0}}, "agreement_between_methods": {"the_level_lies": {"in the gap's upper half": "HSE06, DD-r²SCAN, HISS and r²SCAN"}, "the_lower_barrier_on_the_curves_is": {"the electron's": "HSE06, DD-r²SCAN, HISS and r²SCAN"}, "the_electron's_capture_is": {"not inverted": "HSE06, DD-r²SCAN, HISS and r²SCAN"}, "the_hole's_capture_is": {"inverted": "HSE06, DD-r²SCAN, HISS and r²SCAN"}, "range_of_λ_among_the_hybrids_as_percent_of_its_mean": 9}, "atoms_in_HSE06": {"orbital_that_takes_the_carrier": "By Löwdin's projections at x = 0.43 and one k-point, which can make like atoms differ, it has 35% on Cu1 (mostly s), 11% on Si1 (mostly p) and 7% on O5 (mostly s), and 9% on the half of the atoms that is furthest from the defect.", "bonds_and_near_distances_that_change_most_Å_from_0_to_-1": ["Si1–Cu1 3.001 → 2.339", "O6–Cu1 2.385 → 3.012", "O3–Cu1 2.068 → 2.555", "O5–Cu1 1.994 → 2.287", "Si1–O7 1.608 → 1.691", "Si1–O5 1.648 → 1.718"], "columns": "atom | place at x = 0, in Å from the defect's middle | move to x = 1, in Å | moments at x = 0 and 1, in μB | Bader charges likewise", "nearest_atoms": ["Ga1 | 0.56 1.25 -0.13 | -0.04 -0.07 -0.04 | 0.00 0.01 | 2.06 2.06", "Cu1 | -0.56 -1.25 0.13 | 0.36 -0.09 0.74 | 0.00 0.31 | 0.72 0.34", "O1 | -0.11 2.74 -0.80 | -0.03 -0.03 0.01 | 0.00 0.00 | -1.53 -1.53", "O2 | 2.18 1.42 0.55 | -0.04 -0.09 -0.01 | 0.00 0.00 | -1.53 -1.54", "O3 | 0.48 -0.18 -1.31 | -0.06 -0.03 -0.03 | 0.00 0.01 | -1.52 -1.54", "O4 | -0.60 0.50 1.12 | -0.04 0.05 0.02 | 0.00 0.03 | -1.52 -1.53", "O5 | -0.71 -3.19 0.55 | 0.07 -0.31 -0.27 | 0.00 0.14 | -1.65 -1.65", "O6 | -2.62 -2.06 -0.75 | 0.03 -0.01 -0.05 | 0.00 0.00 | -1.67 -1.68", "Si1 | 0.39 -3.62 1.71 | 0.01 0.16 -0.05 | 0.00 0.21 | 3.35 3.00", "O7 | 0.43 -2.42 2.78 | 0.24 -0.25 0.35 | 0.00 0.11 | -1.68 -1.67"]}, "curves_in_HSE06": {"columns": "x | Q in u½Å | the cell's energy in eV above its own minimum, of Ga_Si–Cu_i(0) | of Ga_Si–Cu_i(-1). Brackets mark a point that the curve leaves out, as one charge's electrons are changing their state there or before it, and a dash one that wasn't obtained.", "points": ["-0.90 | -6.96 | 2.622 | (3.295)", "-0.67 | -5.24 | 1.416 | (2.099)", "-0.46 | -3.55 | 0.620 | (1.303)", "-0.23 | -1.81 | 0.153 | (0.825)", "0.00 | 0.00 | 0.000 | (0.628)", "0.14 | 1.11 | 0.053 | (0.611)", "0.29 | 2.22 | 0.209 | (0.609)", "0.43 | 3.33 | 0.465 | 0.547", "0.57 | 4.44 | 0.821 | 0.394", "0.71 | 5.55 | 1.278 | 0.207", "0.86 | 6.65 | 1.832 | 0.058", "1.00 | 7.76 | 2.476 | 0.000", "1.23 | 9.53 | 3.671 | 0.173", "1.42 | 11.02 | 4.831 | 0.614", "1.62 | 12.60 | 6.257 | 1.407", "1.84 | 14.26 | 7.981 | 2.594"]}, "host_crystal": {"primitive_cell_Å": ["4.9192 0.0000 0.0000", "-2.4596 4.2602 0.0000", "0.0000 0.0000 5.4160"], "supercell_matrix": [[-2, 1, 0], [-2, -3, 0], [2, 1, 2]], "nearest_image_Å": 13, "means_over_directions_in_r²SCAN": {"optical_permittivity": 2.4, "static_permittivity": 4.5, "mean_longitudinal_optical_phonon_meV": 124}, "masses_of_one_band_and_valley_in_HSE06": {"electron": {"density_of_states": 0.49, "harmonic_mean": 0.49}, "hole": {"density_of_states": 4.2, "harmonic_mean": 3.0}}}, "notes_on_the_results": {"notes_with_values_in_HSE06_unless_they_name_another_method": ["Ga_Si–Cu_i(-1) is never the lowest charge (a negative U), by at least 0.81 eV: 0 and -2 are equal at 6.71 eV from the valence band's edge.", "In HSE06, DD-r²SCAN, HISS and r²SCAN an atom moves by over 0.6 Å, so one straight vibration describes the change only roughly.", "In DD-r²SCAN an atom ended over 0.25 Å from its start, so the values are for another structure than HSE06's.", "A level that involves a strongly relaxed state can depend on the cell. "]}, "run_times": ["HSE06 relaxation and search for lower electronic states in our DFT code, 3 runs (145 atoms): 18 to 40 s each on one H100.", "HSE06 in our DFT code: both charges' relaxations, the points of both curves, and the searches for lower electronic states (145 atoms): 190 s on one H100.", "HSE06 relaxation of the perfect supercell, and band edges in the primitive cell, in our DFT code (144 atoms): 15 s on one H200.", "HSE06 electron–phonon couplings with the band edges in our DFT code (145 atoms): 108 s on one H100.", "DD-r²SCAN in our DFT code: both charges' relaxations, the points of both curves, and the searches for lower electronic states (145 atoms): 241 s on one H100.", "DD-r²SCAN relaxation of the perfect supercell, and band edges in the primitive cell, in our DFT code (144 atoms): 14 s on one H200.", "HISS in our DFT code: both charges' relaxations, the points of both curves, and the searches for lower electronic states (145 atoms): 270 s on one H100.", "HISS relaxation of the perfect supercell, and band edges in the primitive cell, in our DFT code (144 atoms): 24 s on one H200.", "r²SCAN in our DFT code: both charges' relaxations, the points of both curves, and the searches for lower electronic states (145 atoms): 602 s on 32 vCPUs (Intel Xeon 6975P-C).", "r²SCAN relaxation of the perfect supercell, and band edges in the primitive cell, in our DFT code (144 atoms): 10 s on 32 vCPUs (AMD EPYC)."]}